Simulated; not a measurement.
{"formula": "Bi2Te2O5(TeO3)2", "space_group": "P2_1/c", "property": "effective masses", "method": {"name": "r²SCAN without spin–orbit coupling or phonons, as the bare bands' conductivity masses, averaged over each edge's carriers at 300 K", "program": "The DFT code and BoltzTraP2 26.3.1"}, "notes": ["A carrier's mass is the harmonic mean over directions.", "The distance to the next band is the least at one k-point, among the states within 0.1 eV of the edge.", "Spin–orbit coupling on its heavy atoms can change the masses markedly.", "Coordinates of k are in the reciprocal axes of the conventional cell.", "The remaining notes are on the crystal's structure and ground state.", "Without spin–orbit coupling, the gap in r²SCAN of a compound of Pb, Bi or Po can be far wider than the real one, as it is in PbTe and Bi₂Te₃.", "With spin–orbit coupling a gap in r²SCAN is usually too narrow, so it needn't be nearer the real one than the gap without."], "caution": "Some of these results are doubtful; see the notes after them.", "structure": {"cell": {"a": 7.019, "b": 8.015, "c": 19.64, "beta": 105.76}, "sites": [["Bi", "4e", 0.143, 0.1183, 0.0778], ["Bi", "4e", 0.347, 0.6106, 0.915], ["Te", "4e", 0.0351, 0.1643, 0.2542], ["Te", "4e", 0.1827, 0.6431, 0.0722], ["Te", "4e", 0.3395, 0.1197, 0.926], ["Te", "4e", 0.4874, 0.0846, 0.7424], ["O", "4e", 0.0571, 0.6762, 0.9702], ["O", "4e", 0.0637, 0.6466, 0.3444], ["O", "4e", 0.0991, 0.0717, 0.958], ["O", "4e", 0.2062, 0.5226, 0.7666], ["O", "4e", 0.2077, 0.154, 0.7493], ["O", "4e", 0.2439, 0.169, 0.3925], ["O", "4e", 0.321, 0.6544, 0.5836], ["O", "4e", 0.3673, 0.519, 0.0373], ["O", "4e", 0.3856, 0.6033, 0.1885], ["O", "4e", 0.4616, 0.1724, 0.0218], ["O", "4e", 0.4765, 0.224, 0.6649]], "relaxed_in": "r²SCAN", "starting_structure": "a measured one from the Crystallography Open Database"}, "values": {"electron_mass_mₑ": 1.6, "electron_masses_by_direction_mₑ": {"at 2° from a": 0.81, "along b": 2.1, "at 2° from the normal to the ab plane": 5.8}, "electron_density_of_states_mass_mₑ": 2.4, "effective_density_of_conduction_states_at_300_K_per_cm3": 9.4e+19, "conduction_bottom_at": "zone-boundary point k = (0.5, 0.5, −0.5)", "distance_to_the_next_conduction_band_eV": 0.0, "hole_mass_mₑ": 5.9, "hole_masses_by_direction_mₑ": {"at 18° from a": 4.9, "along b": 5.1, "at 18° from the normal to the ab plane": 9.3}, "hole_density_of_states_mass_mₑ": 5.6, "effective_density_of_valence_states_at_300_K_per_cm3": 3.3e+20, "valence_top_at": "near k = (0.5, 0.12, 0)", "distance_to_the_next_valence_band_eV": 0.0}, "ground_state": {"method": "r²SCAN", "program": "dft", "energy_above_hull_meV_per_atom": 0, "magnetic_order": "none"}, "notes_on_the_results": {"notes": ["Two bands meet at the conduction bottom.", "The remaining notes are on the crystal's structure and ground state.", "The ground state's band edges weren't searched for again with spin–orbit coupling, so its gap with that may be too wide."], "on_the_method": {"known_error": "We have no test on bands as narrow as its holes', whose masses depend strongly on the functional, and whose real carriers often hop as small polarons."}}, "run_times": {"this_property": ["r²SCAN single point with band energies, 7 runs (68 atoms, 12 k-points): from 15 s (bands at 1 k-point) to 7.7 min (bands at 320 k-points) on 16 vCPUs (AMD EPYC), summing to 19 min.", "BoltzTraP2, band interpolation and Boltzmann transport (68 atoms, 18 bands, 416 irreducible k-points): 19 s on 4 vCPUs (AMD EPYC).", "Together these used 5.1 vCPU-hours."]}}